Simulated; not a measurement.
{"series": "Permittivity and gap: perovskite SrZrO₃ with n times 1 Ba for Sr, with its cations in a quasi-random order, stress-free", "what_changes": "the share", "about": "These values are gathered from the members' own records, and the series may have further members that aren't given here. A pair of members is compared in the methods that have both. The methods disagree on it if two put it in opposite orders, each by more than any stated margin, and it's otherwise too close to tell if one is within that margin. Signs are counted likewise. A percentage is null where the mean size is within the margin. Agreement between methods doesn't show that they're right.", "quantities": [{"quantity": "1000 over the mean static permittivity", "methods_and_checks": [{"for": ["n = 0"], "about": "DFT in VASP at 0 K, in small ordered cells, from structures that the learned potential PET-MAD proposed. Each functional has its own relaxations. A ferroelectric cell's permittivity is that of one frozen domain. So a dopant or strain that makes it more polar can lower it here, and yet raise it at room temperature, by bringing the Curie point nearer. No such permittivity has a check against measurements. Of the checks against measurements that bear on such cells, r²SCAN+rVV10 passed 2 and missed none, as the members' records say."}, {"for": ["n = 2 in 8 formula units, Sr₆Ba₂Zr₈O₂₄", "n = 4 in 8 formula units, Sr₄Ba₄Zr₈O₂₄", "n = 6 in 8 formula units, Sr₂Ba₆Zr₈O₂₄"], "about": "DFT in VASP at 0 K, in small ordered cells, from structures that the learned potential PET-MAD proposed. Each functional has its own relaxations. A ferroelectric cell's permittivity is that of one frozen domain. So a dopant or strain that makes it more polar can lower it here, and yet raise it at room temperature, by bringing the Curie point nearer. No such permittivity has a check against measurements. Of the checks against measurements that bear on such cells, r²SCAN+rVV10 passed 2 and missed 1, as the members' records say. It missed the check of changes with doping and alloying. A doped cell is one arrangement in one shape of cell, either of which can decide the sign of a change."}], "members": [{"member": "n = 0", "r²SCAN+rVV10": 29.1, "PBEsol": 26.8, "LDA": 30.5}, {"member": "n = 2 in 8 formula units, Sr₆Ba₂Zr₈O₂₄", "note": "As the cell repeats, its added Ba atoms form endless rows of sites under 4 Å apart.", "r²SCAN+rVV10": 26.4, "PBEsol": 24.2, "LDA": 27.3}, {"member": "n = 4 in 8 formula units, Sr₄Ba₄Zr₈O₂₄", "note": "As the cell repeats, its added Ba atoms form an endless network of sites under 4 Å apart. Its own record lists a doubt.", "r²SCAN+rVV10": 21.9, "PBEsol": 17.5, "LDA": 17.4}, {"member": "n = 6 in 8 formula units, Sr₂Ba₆Zr₈O₂₄", "note": "As the cell repeats, its remaining Sr atoms form endless rows of sites under 4 Å apart. Its own record lists a doubt.", "r²SCAN+rVV10": 21.6, "PBEsol": 19.3, "LDA": 22.7}], "agreement": {"margin": 0.4, "all methods": {"on_each_member's_sign": {"agree": 4, "disagree": 0}, "on_each_pair's_order": {"agree": 5, "disagree": 0, "too_close_to_tell": 1}}, "PBEsol against r²SCAN+rVV10": {"on_each_member's_sign": {"agree": 4, "disagree": 0}, "on_each_pair's_order": {"agree": 5, "disagree": 0, "too_close_to_tell": 1}, "mean_difference": -2.8, "mean_absolute_difference_as_percent_of_the_mean_size": 11.3, "mean_absolute_difference_in_changes_between_members_as_percent_of_their_mean_size": 24.4}, "LDA against r²SCAN+rVV10": {"on_each_member's_sign": {"agree": 4, "disagree": 0}, "on_each_pair's_order": {"agree": 5, "disagree": 0, "too_close_to_tell": 1}, "mean_difference": -0.275, "mean_absolute_difference_as_percent_of_the_mean_size": 8.0, "mean_absolute_difference_in_changes_between_members_as_percent_of_their_mean_size": 66.3}}}, {"quantity": "the permittivity between fields of ±1 MV/cm along the most polarisable axis", "methods_and_checks": [{"for": ["n = 0"], "about": "DFT in VASP at 0 K, in small ordered cells, from structures that the learned potential PET-MAD proposed. Each functional has its own relaxations. For such cells it has no check against measurements."}, {"for": ["n = 2 in 8 formula units, Sr₆Ba₂Zr₈O₂₄", "n = 4 in 8 formula units, Sr₄Ba₄Zr₈O₂₄", "n = 6 in 8 formula units, Sr₂Ba₆Zr₈O₂₄"], "about": "DFT in VASP at 0 K, in small ordered cells, from structures that the learned potential PET-MAD proposed. Each functional has its own relaxations. For such cells it has no check against measurements. A doped cell is one arrangement in one shape of cell, either of which can decide the sign of a change."}], "members": [{"member": "n = 0", "r²SCAN+rVV10": 35.9, "PBEsol": 39.4, "LDA": 35.1}, {"member": "n = 2 in 8 formula units, Sr₆Ba₂Zr₈O₂₄", "note": "As the cell repeats, its added Ba atoms form endless rows of sites under 4 Å apart.", "r²SCAN+rVV10": 40.5, "PBEsol": 44.1, "LDA": 38.3}, {"member": "n = 4 in 8 formula units, Sr₄Ba₄Zr₈O₂₄", "note": "As the cell repeats, its added Ba atoms form an endless network of sites under 4 Å apart. Its own record lists a doubt.", "r²SCAN+rVV10": 50.5, "PBEsol": 65.5, "LDA": 61.8}, {"member": "n = 6 in 8 formula units, Sr₂Ba₆Zr₈O₂₄", "note": "As the cell repeats, its remaining Sr atoms form endless rows of sites under 4 Å apart. Its own record lists a doubt.", "r²SCAN+rVV10": 48.7, "PBEsol": 55.8, "LDA": 47.6}], "agreement": {"margin": 1.5, "all methods": {"on_each_member's_sign": {"agree": 4, "disagree": 0}, "on_each_pair's_order": {"agree": 6, "disagree": 0}}, "PBEsol against r²SCAN+rVV10": {"on_each_member's_sign": {"agree": 4, "disagree": 0}, "on_each_pair's_order": {"agree": 6, "disagree": 0}, "mean_difference": 7.3, "mean_absolute_difference_as_percent_of_the_mean_size": 16.6, "mean_absolute_difference_in_changes_between_members_as_percent_of_their_mean_size": 73.1}, "LDA against r²SCAN+rVV10": {"on_each_member's_sign": {"agree": 4, "disagree": 0}, "on_each_pair's_order": {"agree": 6, "disagree": 0}, "mean_difference": 1.8, "mean_absolute_difference_as_percent_of_the_mean_size": 8.8, "mean_absolute_difference_in_changes_between_members_as_percent_of_their_mean_size": 78.5}}}, {"quantity": "the gap, in eV", "methods_and_checks": [{"for": ["n = 0"], "about": "DFT in VASP at 0 K, in small ordered cells, from structures that the learned potential PET-MAD proposed. Each functional has its own relaxations, but for the hybrids and any G₀W₀, which are on the r²SCAN+rVV10 structures. Of the checks against measurements that bear on such cells, HSE06 passed 1 and missed none, as the members' records say."}, {"for": ["n = 2 in 8 formula units, Sr₆Ba₂Zr₈O₂₄", "n = 4 in 8 formula units, Sr₄Ba₄Zr₈O₂₄", "n = 6 in 8 formula units, Sr₂Ba₆Zr₈O₂₄"], "about": "DFT in VASP at 0 K, in small ordered cells, from structures that the learned potential PET-MAD proposed. Each functional has its own relaxations, but for the hybrids and any G₀W₀, which are on the r²SCAN+rVV10 structures. Of the checks against measurements that bear on such cells, HSE06 passed 1 and missed none, as the members' records say. A doped cell is one arrangement in one shape of cell, either of which can decide the sign of a change."}], "members": [{"member": "n = 0", "r²SCAN+rVV10": 4.3, "PBEsol": 3.76, "LDA": 3.8, "HSE06": 5.35, "dielectric-dependent hybrid": 5.77}, {"member": "n = 2 in 8 formula units, Sr₆Ba₂Zr₈O₂₄", "note": "As the cell repeats, its added Ba atoms form endless rows of sites under 4 Å apart.", "r²SCAN+rVV10": 4.11, "PBEsol": 3.57, "LDA": 3.6, "HSE06": 5.15, "dielectric-dependent hybrid": 5.55}, {"member": "n = 4 in 8 formula units, Sr₄Ba₄Zr₈O₂₄", "note": "As the cell repeats, its added Ba atoms form an endless network of sites under 4 Å apart. Its own record lists a doubt.", "r²SCAN+rVV10": 4.0, "PBEsol": 3.47, "LDA": 3.49, "HSE06": 5.02, "dielectric-dependent hybrid": 5.39}, {"member": "n = 6 in 8 formula units, Sr₂Ba₆Zr₈O₂₄", "note": "As the cell repeats, its remaining Sr atoms form endless rows of sites under 4 Å apart. Its own record lists a doubt.", "r²SCAN+rVV10": 3.88, "PBEsol": 3.36, "LDA": 3.39, "HSE06": 4.9, "dielectric-dependent hybrid": 5.24}], "agreement": {"margin": 0.02, "all methods": {"on_each_member's_sign": {"agree": 4, "disagree": 0}, "on_each_pair's_order": {"agree": 6, "disagree": 0}}, "PBEsol against r²SCAN+rVV10": {"on_each_member's_sign": {"agree": 4, "disagree": 0}, "on_each_pair's_order": {"agree": 6, "disagree": 0}, "mean_difference": -0.533, "mean_absolute_difference_as_percent_of_the_mean_size": 13.1, "mean_absolute_difference_in_changes_between_members_as_percent_of_their_mean_size": 5.1}, "LDA against r²SCAN+rVV10": {"on_each_member's_sign": {"agree": 4, "disagree": 0}, "on_each_pair's_order": {"agree": 6, "disagree": 0}, "mean_difference": -0.502, "mean_absolute_difference_as_percent_of_the_mean_size": 12.3, "mean_absolute_difference_in_changes_between_members_as_percent_of_their_mean_size": 5.1}, "HSE06 against r²SCAN+rVV10": {"on_each_member's_sign": {"agree": 4, "disagree": 0}, "on_each_pair's_order": {"agree": 6, "disagree": 0}, "mean_difference": 1.03, "mean_absolute_difference_as_percent_of_the_mean_size": 25.4, "mean_absolute_difference_in_changes_between_members_as_percent_of_their_mean_size": 8.0}, "dielectric-dependent hybrid against r²SCAN+rVV10": {"on_each_member's_sign": {"agree": 4, "disagree": 0}, "on_each_pair's_order": {"agree": 6, "disagree": 0}, "mean_difference": 1.41, "mean_absolute_difference_as_percent_of_the_mean_size": 34.7, "mean_absolute_difference_in_changes_between_members_as_percent_of_their_mean_size": 27.7}}}]}